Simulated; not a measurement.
{"formula": "Ni4SiB", "space_group": "Pnma", "property": "Bader charges", "method": {"name": "r²SCAN, with Bader's analysis of the density", "program": "our DFT code", "known_error": "In our tests on over 100 crystals, our DFT code's and VASP's mean charges of an element differed by 0.01 e in the median, and by about 0.3 e at most, in perchlorates, where our DFT code's match a calculation with all the electrons."}, "notes": ["Sites are numbered by element in the order of the structure's list, and are given only where an element's atoms differ by 0.05 e or more.", "A Bader charge is not an oxidation state: in a salt it's usually smaller, and in an alloy it also counts how the atoms share the space.", "Our own script averages the atoms' charges, and gives any maximum of the density on a bond between two like atoms of a non-metal or metalloid to those atoms.", "Electrons between the atoms, as in an electride, count as an atom's unless the density has a maximum there."], "structure": {"cell": {"a": 5.986, "b": 2.788, "c": 13.946}, "sites": [["Ni", "4c", 0.0031, 0.25, 0.0678], ["Ni", "4c", 0.358, 0.25, 0.9563], ["Ni", "4c", 0.3742, 0.25, 0.1492], ["Ni", "4c", 0.4462, 0.25, 0.7118], ["Si", "4c", 0.2444, 0.25, 0.3162], ["B", "4c", 0.2512, 0.25, 0.5564]], "relaxed_in": "r²SCAN", "starting_structure": "a calculated one from the Alexandria database"}, "values": {"mean_charges_e": {"Ni": -0.06, "Si": 0.48, "B": -0.22}, "charges_of_unlike_sites_e": {"Ni1": -0.08, "Ni2": 0.08, "Ni3": -0.08, "Ni4": -0.18}, "mean_basin_volumes_Å3": {"Ni": 10.1, "Si": 10.5, "B": 7.2}}, "ground_state": {"method": "r²SCAN", "program": "our DFT code", "energy_above_hull_meV_per_atom": 24, "magnetic_order": "none"}, "run_times": {"this_property": ["Our DFT code, r²SCAN single point with Bader charges (24 atoms, 378 k-points): 73 s on 16 vCPUs (Intel Xeon)."]}}